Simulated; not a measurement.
{"formula": "PbI2", "space_group": "R-3m", "property": "refractive index and optical absorption", "method": {"name": "r²SCAN with spin–orbit coupling, by independent particles, with the shift that would give HSE06's gap without the coupling, and without excitons, local fields or phonons", "program": "dft", "known_error": "In our tests it missed 15 measured gaps of compounds of Tl, Pb or Bi by 0.4 eV on average, mostly too low, and eight refractive indices were 4% too high."}, "notes": ["Each transition is smeared by 0.1 eV, which limits how well an onset is placed.", "Local fields would lower the index and the absorption most for light polarised perpendicular to its layers. In our tests on four layered semiconductors, that index less the one within the layers was 0.2 to 0.6 too high, so a large birefringence may be half the real one, and a small one many times too small or of the wrong sign.", "In our tests on five halides of Tl or Pb, HSE06's gap with the coupling was 0.4 to 1.0 eV narrower than the measured one.", "The remaining notes are on the crystal's structure and ground state.", "Without spin–orbit coupling, the gap in r²SCAN+rVV10 of a halide of Tl or Pb is typically about 10% too narrow.", "With spin–orbit coupling a gap in r²SCAN+rVV10 is usually too narrow, so it needn't be nearer the real one than the gap without."], "caution": "Some of these results are doubtful; see the notes after them.", "values": {"refractive_index_at_long_wavelengths": 2.57, "electronic_permittivity": 6.59, "refractive_index_at_589_nm": 2.98, "refractive_index_at_589_nm_by_polarisation": {"across c": 3.07, "along c": 2.8}, "birefringence_at_long_wavelengths": 0.088, "birefringence_at_589_nm": 0.266, "abbe_number": null, "onset_of_direct_absorption_at_1_per_μm_eV": 2.12, "onset_above_band_gap_eV": 0.05, "onset_of_direct_absorption_at_10_per_μm_eV": 2.67, "direct_absorption_at_589_nm_per_μm": 0.86, "efficiency_of_an_ideal_solar_cell_0.5_μm_thick_by_direct_absorption_percent": 19.5}, "measured": ["Measured on PbI2 (2H, P-3m1): electronic permittivity 5.9 (along c).", "Measured on PbI2 (P-3m1): electronic permittivity 6.1 (in the basal plane, infrared reflectivity).", "Measured on PbI2 (P-3m1): electronic permittivity 7.2 (single crystal, in the basal plane, 300 K, spectroscopic ellipsometry).", "Measured on PbI2 (P-3m1): refractive index 2.7.", "Measured on PbI2 (P-3m1): refractive index 2.8 (at 589 nm, in the basal plane).", "Measured on PbI2 (P-3m1): refractive index 2.13 (at 589 nm, along c)."], "structure": {"cell": {"a": 4.561, "c": 42.442}, "sites": [["Pb", "6c", 0, 0, 0.0831], ["I", "6c", 0, 0, 0.2059], ["I", "6c", 0, 0, 0.3721]], "relaxed_in": "r²SCAN+rVV10", "starting_structure": "a calculated one from the Materials Project"}, "ground_state": {"method": "r²SCAN+rVV10", "program": "dft", "energy_above_hull_meV_per_atom": 0, "magnetic_order": "none"}, "notes_on_the_results": {"notes": ["Every transition is moved up by 0.31 eV, which without the coupling would make the least direct gap 2.94 eV, as in HSE06. The coupling narrows r²SCAN's least direct gap by 0.88 eV, to 1.76 eV, which the shift makes 2.07 eV. It narrows r²SCAN's band gap by 0.88 eV, and the same change turns the 2.94 eV in HSE06 into 2.07 eV.", "Some polarisation reaches 1 per μm at 2.09 eV, and at 2.44 eV all of them do, a spread of 0.34 eV. By axis, it is first reached at 2.09 eV across c and 2.44 eV along c.", "Up to 9 eV, the mean ε₂, smoothed by 0.1 eV, has peaks of 11 at 3.7 eV and 9.2 at 5.1 eV.", "Light of 589 nm lies above the direct gap, so the index there is the real part of a complex one, which we haven't tested and which can change fast with the wavelength. The mean index rises by 0.3938 from 656 to 486 nm, for an Abbe number of 5.0, which doesn't count, since the crystal absorbs at or near those wavelengths.", "Sunlight (AM1.5G) offers 13.1 mA/cm² above the band gap of 2.07 eV, of which a film 500 nm thick on a mirror, with no reflection at its front, absorbs 12.0. With only the radiative loss of a perfect absorber with that gap, a film's efficiency would be 19.5%.", "Without the coupling, by the same functional and shift, absorption would reach 1 per μm at 3.24 eV, which is 0.30 eV above its band gap of 2.94 eV; the spread between polarisations would be 0.34 eV; the index at 589 nm would be 2.64; the Abbe number would be 9.7; a film's efficiency would be 3.1%."]}, "run_times": {"this_property": ["r²SCAN single point, 2 runs (6 atoms): 5 s (49 k-points) and 8 s (169 k-points) on 4 vCPUs.", "r²SCAN single point with band energies, 2 runs (6 atoms, 49 k-points): 7 s (bands at 18 k-points) and 8 s (bands at 41 k-points) on 4 vCPUs.", "HSE06 single point with band energies (6 atoms, 49 k-points, bands at 4 k-points): 23 s on 16 vCPUs (Intel Xeon).", "r²SCAN+SOC single point with band energies (6 atoms, 49 k-points, with a search for the band edges over many further k-points): 5 s on 16 vCPUs (AMD EPYC).", "r²SCAN+SOC single point with independent-particle optics (6 atoms, 100 k-points, 6,400-point k-mesh for the optics, 182 bands): 7.7 min on 16 vCPUs (AMD EPYC).", "r²SCAN single point with independent-particle optics (6 atoms, 100 k-points, 6,400-point k-mesh for the optics, 91 bands): 64 s on 16 vCPUs (Intel Xeon).", "r²SCAN single point with independent-particle optics (6 atoms, 100 k-points, 91 bands, k·p interpolation between the k-points): 35 s on 4 vCPUs (Intel Xeon).", "Together these used 2.5 vCPU-hours."]}}